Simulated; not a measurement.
{"formula": "HfCu6Ga6", "space_group": "Immm", "property": "electric field gradients and quadrupole couplings", "method": {"name": "r²SCAN", "program": "dft", "known_error": "In our tests on 74 crystals, 83 quadrupole couplings of various elements lay typically 10% from the measured ones, and within 25% four times in five, though small ones can be far off."}, "notes": ["The gradients are for atoms at rest. Vzz is the tensor's principal value of largest size. A coupling is the size of eQVzz/h, for the isotope's tabulated quadrupole moment Q (Stone, IAEA, INDC(NDS)-0833, 2021). A site's number counts its element's sites in the structure's order.", "Spin–orbit coupling is left out, which can move the gradients at and beside Hf. In our tests it moved some heavy elements' by next to nothing, and Bi's in Bi₂Se₃ by over half."], "caution": "Some of these results are doubtful; see the notes after them.", "structure": {"cell": {"a": 5.101, "b": 8.271, "c": 8.518}, "sites": [["Hf", "2a", 0, 0, 0], ["Cu", "4h", 0, 0.2567, 0.5], ["Cu", "8k", 0.25, 0.25, 0.25], ["Ga", "4g", 0, 0.3456, 0], ["Ga", "4i", 0, 0, 0.3411], ["Ga", "4j", 0.5, 0, 0.1711]], "relaxed_in": "r²SCAN", "starting_structure": "a calculated one from the Alexandria database"}, "values": {"sites": {"Hf": {"Vzz_1e21_V_per_m2": 3.93, "asymmetry": 0.89, "isotope": "177Hf", "quadrupole_coupling_size_MHz": 320, "highest_NQR_line_MHz": 62.8}, "Cu1": {"Vzz_1e21_V_per_m2": 2.34, "asymmetry": 0.94, "Vzz_axis": "along b", "isotope": "63Cu", "quadrupole_coupling_size_MHz": 12.5, "highest_NQR_line_MHz": 7.09}, "Cu2": {"Vzz_1e21_V_per_m2": 2.74, "asymmetry": 0.78, "Vzz_axis": "at 78° to its shortest bond (to Cu)", "isotope": "63Cu", "quadrupole_coupling_size_MHz": 14.6, "highest_NQR_line_MHz": 8.0}, "Ga1": {"Vzz_1e21_V_per_m2": -6.78, "asymmetry": 0.55, "isotope": "69Ga", "quadrupole_coupling_size_MHz": 28.0, "highest_NQR_line_MHz": 14.7}, "Ga2": {"Vzz_1e21_V_per_m2": 9.08, "asymmetry": 0.59, "isotope": "69Ga", "quadrupole_coupling_size_MHz": 37.6, "highest_NQR_line_MHz": 19.8}, "Ga3": {"Vzz_1e21_V_per_m2": 8.46, "asymmetry": 0.29, "isotope": "69Ga", "quadrupole_coupling_size_MHz": 35.0, "highest_NQR_line_MHz": 17.7}}}, "ground_state": {"method": "r²SCAN", "program": "dft", "energy_above_hull_meV_per_atom": 0, "magnetic_order": "none"}, "notes_on_the_results": {"notes": ["By Löwdin's projections, Cu1's d orbitals hold 9.71 electrons, and dxy + dx²−y² − (dxz + dyz)/2 − dz² is +0.03, with z along the axis of Vzz; Cu2's d orbitals hold 9.71 electrons, and dxy + dx²−y² − (dxz + dyz)/2 − dz² is +0.02, with z along the axis of Vzz. These counts move charge from anions to cations, so they compare only between sites with like neighbours, and to about 0.03 electron. A positive imbalance makes Vzz more positive, but uneven p orbitals, which aren't counted, often outweigh it.", "At Hf, Ga1, Ga2 and Ga3, a coarser mesh of k-points may change the gradient by up to a quarter, or by 0.04 × 10²¹ V/m² where it is small.", "Where the asymmetry is near 1, Vzz's sign and axis say little."]}, "run_times": {"this_property": ["r²SCAN single point with electric field gradients, 2 runs (13 atoms): 16 s (500 k-points) and 29 s (1,215 k-points) on 16 vCPUs (AMD EPYC).", "r²SCAN single point (13 atoms, 500 k-points): 18 s on 16 vCPUs (AMD EPYC).", "Together these used 17 vCPU-minutes."]}}